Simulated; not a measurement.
{"formula": "BaCuPd2F8", "space_group": "P-1", "property": "electric field gradients and quadrupole couplings", "method": {"name": "r²SCAN+U (U = 3 eV on Cu)", "program": "dft", "known_error": "In our tests on 74 crystals, none a known magnet or with a U, 83 quadrupole couplings lay typically 10% from the measured ones, but small ones can be far off, and in four salts with nearly degenerate d orbitals Fe's Mössbauer splittings were mostly 1.6 to 3 times too large."}, "notes": ["The gradients are for atoms at rest. Vzz is the tensor's principal value of largest size. A coupling is the size of eQVzz/h, for the isotope's tabulated quadrupole moment Q (Stone, IAEA, INDC(NDS)-0833, 2021). A site's number counts its element's sites in the structure's order.", "The gradients are those of the magnetic state, whose order, uneven filling of the orbitals or slight distortion can give a site a gradient or an asymmetry that the structure's symmetry forbids. Where it makes a site's atoms differ, the largest is given. An NQR line leaves out the hyperfine field of that order, which would split it.", "The remaining notes are on the crystal's structure and ground state.", "In our tests on five chlorides and bromides, the gap in r²SCAN with a U was up to 1.5 eV too narrow. We have tested no fluoride, whose gap may be several eV too narrow.", "r²SCAN+U can choose the wrong magnetic order, or give one to a crystal that really has none.", "Where Cu is beyond divalent, the gap and the moments can be false: r²SCAN with a U gave both to LaCuO₃, whose films are paramagnetic metals (Wang et al., arXiv:2504.07369, 2025)."], "caution": "Some of these results are doubtful; see the notes after them.", "values": {"sites": {"Ba": {"Vzz_1e21_V_per_m2": 16.3, "asymmetry": 0.86, "isotope": "137Ba", "quadrupole_coupling_size_MHz": 92.8, "highest_NQR_line_MHz": 51.8}, "Cu": {"Vzz_1e21_V_per_m2": 21.1, "asymmetry": 0.88, "Vzz_axis": "towards a neighbouring F", "isotope": "63Cu", "quadrupole_coupling_size_MHz": 112, "highest_NQR_line_MHz": 62.9}, "Pd": {"Vzz_1e21_V_per_m2": null}, "F1": {"Vzz_1e21_V_per_m2": 15.5, "asymmetry": 0.24}, "F2": {"Vzz_1e21_V_per_m2": 11.9, "asymmetry": 0.73}, "F3": {"Vzz_1e21_V_per_m2": 15.9, "asymmetry": 0.55}, "F4": {"Vzz_1e21_V_per_m2": 14.0, "asymmetry": 0.17}}}, "structure": {"cell": {"a": 4.509, "b": 5.116, "c": 7.894, "alpha": 81.09, "beta": 93.41, "gamma": 85.85}, "sites": [["Ba", "1a", 0, 0, 0], ["Cu", "1b", 0, 0, 0.5], ["Pd", "2i", 0.4505, 0.4663, 0.2874], ["F", "2i", 0.1289, 0.7339, 0.3123], ["F", "2i", 0.202, 0.7951, 0.7257], ["F", "2i", 0.319, 0.2174, 0.4801], ["F", "2i", 0.4442, 0.2804, 0.911]], "relaxed_in": "r²SCAN+U (U = 3 eV on Cu)", "starting_structure": "a calculated one from the Alexandria database"}, "ground_state": {"method": "r²SCAN+U", "program": "dft", "energy_above_hull_meV_per_atom": 65, "magnetic_order": "antiferromagnetic"}, "notes_on_the_results": {"notes": ["In 10²¹ V/m², Vzz comes out as −30.4 (asymmetry 0.05) at Pd. That isn't given as a value, since it's what is left of large parts that cancel, on which our codes have disagreed.", "By Löwdin's projections, Cu's d orbitals hold 9.16 electrons, and dxy + dx²−y² − (dxz + dyz)/2 − dz² is +0.69, with z along the axis of Vzz. These counts move charge from anions to cations, so they compare only between sites with like neighbours, and to about 0.03 electron. A positive imbalance makes Vzz more positive, but uneven p orbitals, which aren't counted, often outweigh it.", "Where the asymmetry is near 1, Vzz's sign and axis say little.", "The remaining notes are on the crystal's structure and ground state.", "The electrons with a U may settle in several states, and this is the lowest that a search found in this cell."]}, "run_times": {"this_property": ["r²SCAN+U single point with electric field gradients (24 atoms, 112 k-points, spin-polarised): 91 s on 16 vCPUs (AMD EPYC).", "r²SCAN+U single point (24 atoms, 112 k-points, spin-polarised): 91 s on 16 vCPUs (AMD EPYC).", "Together these used 49 vCPU-minutes."]}}